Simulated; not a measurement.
{"material": "A monolayer of SnS, of SnS's type, at +4% biaxial strain", "series": ["A monolayer of SnS: the biaxial strain changes"], "method": "Plane-wave PAW DFT in VASP, with static nuclei and a dipole correction, for a free-standing layer. It's relaxed in r²SCAN+rVV10 at 500 eV and 10×10 k-points, and everything is relaxed again in each of r²SCAN, PBEsol and LDA. The strain is from each method's own relaxed lattice (positive is tensile), and is held. No larger cell was tried, so an antipolar or other form could lie lower. HSE06 gives single points on the r²SCAN+rVV10 structures, at 350 eV and 8×8 k-points. Levels are generalised Kohn–Sham ones, on the mesh and the lines of symmetry, or for HSE06 on its mesh and at the main method's edges and valleys. Spin–orbit coupling is left out unless it's named, and starts with spin were tried in r²SCAN+rVV10. The layer's type of structure is assumed, and it may never have been made in that form. The polar form is tested by shaking it and relaxing it again without symmetry, in one cell. A reversal is the same in every cell, on the polar form's lattice. Its path is a climbing-image elastic band without symmetry, by way of the lowest of several forms that lie midway between the polarities. Any other of those that lies under that band's top gets a band too, and the lowest top, to within 1%, is the barrier. It's tested for a lower way beside it, by its curvatures or, if it's a midway form, by a shake. HSE06's barrier is only the highest of its energies at the summits and wells of r²SCAN+rVV10's path, and not its own saddle's. Real layers switch by nuclei and moving walls, so the barrier gives no coercive field or Curie temperature. The FFT grids are set by hand, so that compared runs share them, and VASP warns wherever one is under its accurate size.", "definitions": "The layer has two puckered planes, in a rectangular cell of 4 atoms. Its polar shift is the metals' along x (armchair), against the chalcogens that they face across the layer. The polarisation is the dipole per area, from Berry phases on the straight way from no shift, and the effective charge is a metal's share of that dipole over the shift. The barrier is the top of the path over the polar form, with that form's lattice held.", "known_errors": ["Against measurements, r²SCAN+rVV10's mean absolute error, as a share of their mean, is 0.4% for lattice constants (16 values; 8% in changes between like cases, with 15 of 16 the right way; mark met); 21% for polar displacements in the types of NbOI₂ and CuInP₂S₆ (8 values, mostly too low; 33% in changes between like cases, with 5 of 5 the right way; mark missed); 5% for the metals' pairing in NbOI₂'s type (3 values, mostly too high; 16% in changes between like cases, with 3 of 3 the right way; mark met); and it's right on whether one cell is polar, antipolar or centred for 17 of 17 compounds (mark met). The marks are our own, and were set beforehand. Nearly all those measurements are of bulk crystals, and some at room temperature. They don't include the lattices of SnS, SnSe, GeS or GeSe, on which the methods differ far more.", "Polarisations and barriers weren't checked against measurements. In an early sample of these monolayers, r²SCAN+rVV10's barriers differ from the RPA's by 4.6% (4 cases, mostly above, and 8% at worst). A barrier depends steeply on the lattice. Repeats with other shakes and four times the search found no lower form, and moved the relaxed barriers by up to 0.2 meV a cell in SnS, GeSe and In₂Se₃, and 2.5 meV (0.9%) in CuInP₂S₆.", "In an early sample, Quantum ESPRESSO differs from VASP by 0.1% (2 cases, mostly below, and 0.8% at worst) in the polarisation, and 3.0% (2 cases, and 47% at worst) in the barrier. Each such percentage is the sum of the differences' sizes over the sum of the values'. A later case can differ by more than the sample's worst.", "Band edges and gaps weren't checked against measurements. These methods' gaps, HSE06's included, are usually under a free layer's quasiparticle gap."], "verdict": {"r²SCAN+rVV10": "The polar form is a local minimum.", "r²SCAN": "The polar form is a local minimum.", "PBEsol": "The polar form is a local minimum.", "LDA": "The polar form is a local minimum.", "methods_agree_on_whether_it_has_a_stable_polar_form": "yes"}, "form_relaxed_from_a_polar_start": {"r²SCAN+rVV10": {"lattice_A": [4.509, 4.123], "thickness_A": 2.87, "polar_shift_A": 0.554}, "r²SCAN": {"lattice_A": [4.664, 4.104], "thickness_A": 2.86, "polar_shift_A": 0.642}, "PBEsol": {"lattice_A": [4.251, 4.207], "thickness_A": 2.73, "polar_shift_A": 0.34}, "LDA": {"lattice_A": [4.189, 4.161], "thickness_A": 2.73, "polar_shift_A": 0.308}, "r²SCAN+rVV10_bonds_A": ["Sn: 1 S at 2.56, 2 S at 2.70, 2 S at 3.50"], "tension_along_x_and_y_N_per_m": {"r²SCAN+rVV10": [1.07, 1.98], "r²SCAN": [0.93, 1.84], "PBEsol": [1.44, 2.2], "LDA": [1.58, 2.31]}, "polarisation_pC_per_m": {"r²SCAN+rVV10": 365.0, "r²SCAN": 395.0, "PBEsol": 253.0, "LDA": 243.0, "HSE06": 362.0}, "effective_charge_e": {"r²SCAN+rVV10": 3.8, "r²SCAN": 3.7, "PBEsol": 4.2, "LDA": 4.3, "HSE06": 3.8}, "gap_eV": {"r²SCAN+rVV10": 2.038, "r²SCAN": 2.14, "PBEsol": 1.397, "PBEsol with spin–orbit coupling": 1.371, "LDA": 1.316, "HSE06": 2.404}, "valence_and_conduction_edges_against_the_vacuum_above_eV": {"r²SCAN+rVV10": [-5.148, -3.11], "r²SCAN": [-5.188, -3.048], "PBEsol": [-4.871, -3.473], "PBEsol with spin–orbit coupling": [-4.873, -3.503], "LDA": [-4.971, -3.655], "HSE06": [-5.342, -2.938]}, "their_places": {"r²SCAN+rVV10": ["Γ", "0.78 of the way from Γ to X"], "PBEsol with spin–orbit coupling": ["0.79 of the way from Γ to X", "0.80 of the way from Γ to X"], "HSE06": ["Γ", "0.78 of the way from Γ to X"]}}, "other_forms'_energies_on_that_lattice_meV_per_cell": {"with no polar shift": {"r²SCAN+rVV10": 252.01, "r²SCAN": 394.65, "PBEsol": 43.78, "LDA": 32.92, "HSE06": 235.17}, "with the shift turned along y": {"r²SCAN+rVV10": 186.12, "r²SCAN": 314.42, "PBEsol": 10.77, "LDA": 5.97}, "with the cell's two metals shifted opposite ways": {"r²SCAN+rVV10": 98.34, "r²SCAN": 111.04, "PBEsol": 39.92, "LDA": 32.87}, "relaxed from a start with the two planes slid opposite ways, and the metals close together between the chalcogens": {"r²SCAN+rVV10": 278.34, "r²SCAN": 205.95, "PBEsol": 343.78, "LDA": 384.0}}, "reversal_with_the_lattice_held": {"barrier_meV_per_cell": {"r²SCAN+rVV10": 155.55, "r²SCAN": 235.14, "PBEsol": 15.37, "LDA": 10.61, "HSE06": 143.59}, "methods_agree_that_the_top_is_above_the_polar_form": "yes", "route": {"r²SCAN+rVV10": "By the form with the cell's two metals shifted opposite ways, with a top on each side of that.", "r²SCAN": "By the form with the cell's two metals shifted opposite ways, with a top on each side of that.", "PBEsol": "By the form with the shift turned along y, with a top on each side of that.", "LDA": "By the form with the shift turned along y, with a top on each side of that."}, "r²SCAN+rVV10_path": {"note": "The second half is the first one's image.", "distance_over_all_atoms_A": [0.0, 0.2, 0.4, 0.61, 0.84, 1.07], "energy_meV_per_cell": [0.0, 47.1, 122.0, 155.5, 128.4, 98.3], "polar_shift_A": [0.55, 0.45, 0.33, 0.17, 0.06, 0.0], "bonds_at_the_top_A": ["Sn: 1 S at 2.54, 1 S at 2.75, 1 S at 2.94, 1 S at 3.24, 1 S at 3.40", "Sn: 1 S at 2.55, 1 S at 2.72, 1 S at 2.76, 1 S at 3.41, 1 S at 3.45"], "largest_force_left_at_the_top_eV_per_A": 0.015}}, "r²SCAN+rVV10_structure_relaxed_from_a_polar_start": {"cell_A": [[4.5093, 0.0, 0.0], [0.0, 4.1233, 0.0], [0.0, 0.0, 17.0]], "fractional_positions": {"Sn": "0.1068 0.0000 0.5843; 0.6068 0.5000 0.4157", "S": "0.4841 0.5000 0.5628; 0.9841 0.0000 0.4372"}}, "run_times": ["r²SCAN+rVV10 relaxation in VASP, 4 runs (4 atoms): 407 to 3,572 s each on 16 vCPUs (AMD EPYC).", "r²SCAN+rVV10 relaxation in VASP, 6 runs (4 atoms): 323 to 1,038 s each on 8 vCPUs (AMD EPYC, Intel Xeon).", "r²SCAN+rVV10 single point and bands in VASP (4 atoms): 719 s on 16 vCPUs (AMD EPYC).", "r²SCAN+rVV10 elastic band in VASP (4 atoms): 1,658 s on 32 vCPUs (AMD EPYC).", "r²SCAN+rVV10 Berry phases in VASP (4 atoms): 448 s on 16 vCPUs (AMD EPYC).", "r²SCAN relaxation in VASP, 6 runs (4 atoms): 324 to 643 s each on 8 vCPUs (AMD EPYC, Intel Xeon).", "r²SCAN single point and bands in VASP (4 atoms): 97 s on 16 vCPUs (AMD EPYC).", "r²SCAN relaxation in VASP, 2 runs (4 atoms): 564 to 617 s each on 16 vCPUs (AMD EPYC, Intel Xeon).", "r²SCAN elastic band in VASP (4 atoms): 1,591 s on 32 vCPUs (AMD EPYC).", "r²SCAN Berry phases in VASP (4 atoms): 352 s on 16 vCPUs (Intel Xeon).", "PBEsol relaxation in VASP, 8 runs (4 atoms): 57 to 409 s each on 8 vCPUs (AMD EPYC, Intel Xeon).", "PBEsol single point and bands in VASP (4 atoms): 67 s on 16 vCPUs (Intel Xeon).", "PBEsol single point and bands with spin–orbit coupling in VASP (4 atoms): 389 s on 32 vCPUs (AMD EPYC).", "PBEsol elastic band in VASP (4 atoms): 432 s on 32 vCPUs (AMD EPYC).", "PBEsol Berry phases in VASP (4 atoms): 176 s on 16 vCPUs (AMD EPYC).", "LDA relaxation in VASP, 8 runs (4 atoms): 60 to 423 s each on 8 vCPUs (AMD EPYC, Intel Xeon).", "LDA single point and bands in VASP (4 atoms): 62 s on 16 vCPUs (AMD EPYC).", "LDA elastic band in VASP (4 atoms): 311 s on 32 vCPUs (Intel Xeon).", "LDA Berry phases in VASP (4 atoms): 279 s on 16 vCPUs (AMD EPYC).", "HSE06 single point in VASP, 4 runs (4 atoms): 416 to 1,027 s each on 32 vCPUs (AMD EPYC, Intel Xeon).", "r²SCAN+rVV10 single points with spin in VASP (4 atoms): 577 s on 16 vCPUs (AMD EPYC).", "r²SCAN+rVV10 single points with spin in VASP (4 atoms): 519 s on 8 vCPUs (Intel Xeon).", "HSE06 Berry phases in VASP (4 atoms): 1,037 s on 16 vCPUs (Intel Xeon)."]}